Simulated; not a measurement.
{"formula": "Ba3LaLuS6", "space_group": "R-3c", "property": "electric field gradients and quadrupole couplings", "method": {"name": "r²SCAN+rVV10", "program": "dft", "known_error": "In our tests on 74 crystals, 83 quadrupole couplings of various elements lay typically 10% from the measured ones, and within 25% four times in five, though small ones can be far off."}, "notes": ["The gradients are for atoms at rest. Vzz is the tensor's principal value of largest size. A coupling is the size of eQVzz/h, for the isotope's tabulated quadrupole moment Q (Stone, IAEA, INDC(NDS)-0833, 2021).", "Spin–orbit coupling is left out, which can move the gradients at and beside Lu. In our tests it moved some heavy elements' by next to nothing, and Bi's in Bi₂Se₃ by over half.", "The remaining notes are on the crystal's structure and ground state.", "The gap in r²SCAN+rVV10 is typically 20 to 30% too narrow, by our tests."], "caution": "Some of these results are doubtful; see the notes after them.", "structure": {"cell": {"a": 12.167, "c": 14.348}, "sites": [["Ba", "18e", 0.3753, 0, 0.25], ["La", "6a", 0, 0, 0.25], ["Lu", "6b", 0, 0, 0], ["S", "36f", 0.0243, 0.185, 0.3874]], "relaxed_in": "r²SCAN+rVV10", "starting_structure": "a guess, made by putting other elements into another crystal's structure, and relaxing or resizing it with learned potentials"}, "values": {"sites": {"Ba": {"Vzz_1e21_V_per_m2": 4.92, "asymmetry": 0.06, "isotope": "137Ba", "quadrupole_coupling_size_MHz": 28.1, "highest_NQR_line_MHz": 14.1}, "La": {"Vzz_1e21_V_per_m2": -17.8, "asymmetry": 0.0, "Vzz_axis": "along c", "isotope": "139La", "quadrupole_coupling_size_MHz": 88.7, "highest_NQR_line_MHz": 19.0}, "Lu": {"Vzz_1e21_V_per_m2": -4.84, "asymmetry": 0.0, "isotope": "175Lu", "quadrupole_coupling_size_MHz": 409, "highest_NQR_line_MHz": 87.6}, "S": {"Vzz_1e21_V_per_m2": -0.93, "asymmetry": 0.9, "isotope": "33S", "quadrupole_coupling_size_MHz": 1.55, "highest_NQR_line_MHz": 0.877}}}, "ground_state": {"method": "r²SCAN+rVV10", "program": "dft", "energy_above_hull_meV_per_atom": 0, "magnetic_order": "none"}, "notes_on_the_results": {"notes": ["Where the asymmetry is near 1, Vzz's sign and axis say little."]}, "run_times": {"this_property": ["r²SCAN+rVV10 single point with electric field gradients (22 atoms, 80 k-points): 20 s on 16 vCPUs (Intel Xeon)."]}}